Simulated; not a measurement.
{"formula": "MgHgSn2As4", "space_group": "I-4", "property": "Mössbauer parameters", "of": {"nucleus": "119Sn"}, "method": {"name": "r²SCAN+rVV10", "program": "dft", "known_error": "In our tests its isomer shifts missed 27 measured ones by 0.12 mm/s on average, and its splittings were typically a quarter off, and too large for tin(II)."}, "notes": ["The parameters are for atoms at rest. The splitting has the sign of eQVzz, for the excited nucleus's tabulated quadrupole moment Q of −132 mb (Stone, IAEA, INDC(NDS)-0833, 2021). A site's number counts its element's sites in the structure's order.", "The isomer shift is against CaSnO₃ or SnO₂, from the density at the nucleus by a straight line that is fitted to measured shifts. How well it ranks similar crystals hasn't been tested.", "Spin–orbit coupling is left out, which can move the gradients at and beside Hg and Sn. In our tests it moved some heavy elements' by next to nothing, and Bi's in Bi₂Se₃ by over half.", "The remaining notes are on the crystal's structure and ground state.", "The ground state's two gaps alone don't show whether spin–orbit coupling has inverted the bands."], "caution": "The crystal's structure or ground state is in some doubt; see the notes after the results.", "structure": {"cell": {"a": 6.097, "c": 11.915}, "sites": [["Mg", "2a", 0, 0, 0], ["Hg", "2c", 0, 0.5, 0.25], ["Sn", "2b", 0, 0, 0.5], ["Sn", "2d", 0, 0.5, 0.75], ["As", "8g", 0.2466, 0.2517, 0.8766]], "relaxed_in": "r²SCAN+rVV10", "starting_structure": "a calculated one from the Open Quantum Materials Database"}, "values": {"sites": {"Sn1": {"isomer_shift_mm_per_s": 1.79, "quadrupole_splitting_mm_per_s": -0.06, "Vzz_1e21_V_per_m2": 0.76, "asymmetry": 0, "Vzz_axis": "along c"}, "Sn2": {"isomer_shift_mm_per_s": 1.79, "quadrupole_splitting_mm_per_s": 0.04, "Vzz_1e21_V_per_m2": -0.52, "asymmetry": 0, "Vzz_axis": "along c"}}, "mean_isomer_shift_mm_per_s": 1.79}, "ground_state": {"method": "r²SCAN+rVV10", "program": "dft", "energy_above_hull_meV_per_atom": 13, "magnetic_order": "none"}, "notes_on_the_results": {"notes": ["By Löwdin's projections, Sn1's valence shell holds 1.30 s and 2.21 p electrons, of which the p orbital along the axis of Vzz holds 0.72 electrons, and the two across it 0.74 each on average; Sn2's valence shell holds 1.30 s and 2.21 p electrons, of which the p orbital along the axis of Vzz holds 0.75 electrons, and the two across it 0.73 each on average. These counts move charge from anions to cations, so they compare only between sites with like neighbours, and to about 0.03 electron. So small an imbalance says little about the gradient. In a few test crystals an s electron was worth about +3.6 mm/s of shift, and a p electron −0.4.", "The remaining notes are on the crystal's structure and ground state.", "In r²SCAN+rVV10, a gap as narrow as this crystal's is often half the real one, or less."]}, "run_times": {"this_property": ["r²SCAN+rVV10 single point with electric field gradients (8 atoms, 200 k-points): 17 s on 4 vCPUs (AMD EPYC).", "r²SCAN+rVV10 single point (8 atoms, 200 k-points): 22 s on 4 vCPUs (AMD EPYC).", "Together these used 2.6 vCPU-minutes."]}}